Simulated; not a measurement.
{"formula": "BaMg2(AsO4)2", "space_group": "R-3", "property": "relaxed structure and formation energy", "method": {"name": "r²SCAN", "program": "dft", "known_error": "On oxides and halides in our tests, it missed measured formation enthalpies by 0.07 eV per atom and volumes by 1% on average. Its competing phases and elements may have used one too. Put on one zero, their energies agreed within 0.13 meV per atom in nine of ten, but about one magnetic run in fifty ended in another state."}, "notes": ["A learned potential took the relaxation's first steps, and DFT finished it. No distortion of lower symmetry was looked for, except any that an order of spins or orbitals brings, so the crystal may be unstable against one.", "The hull is built from a list of measured and predicted phases of these elements, in the same method. Most of those were relaxed by a learned potential and then loosely by DFT, which in a few left the potential's cell as it was.", "A label such as O1 counts that element's sites, in the structure's order.", "The formation energy is relative to bcc Ba, hcp Mg, black As (not its usual form) and O₂ molecules.", "Our list of phases has no other structure of this formula, so none was compared.", "The gap in r²SCAN is typically 20 to 30% too narrow, by our tests."], "values": {"formation_energy_eV_per_atom": -2.351, "energy_above_hull_meV_per_atom": 0, "cohesive_energy_eV_per_atom": 4.96, "band_gap_eV": 4.58, "gap_is_direct": true, "least_direct_gap_eV": 4.58, "density_g_per_cm3": 4.55, "volume_Å3_per_atom": 13.02, "magnetic_order": "none", "dimensions_of_bonding": 3, "is_polar": false, "nearest_neighbours_Å": {"As–O": 1.66, "Mg–O": 2.06, "Ba–O": 2.93}, "neighbours": {"Ba": "12 O (6 at 2.93 and 6 at 3.18 Å) [distorted BaO₁₂ cuboctahedron]", "Mg": "6 O (3 at 2.06 and 3 at 2.08 Å) [MgO₆ octahedron, angles 87 to 94°]", "As": "4 O (1 at 1.66 and 3 at 1.71 Å) [AsO₄ tetrahedron]", "O1": "1 As at 1.66 Å and 3 Ba at 2.93 Å", "O2": "1 As at 1.71 Å, 2 Mg at 2.06 and 2.08 Å and 1 Ba at 3.18 Å"}, "shortest_distances_of_other_pairs_Å": {"Mg–Mg": 2.89, "Ba–Mg": 3.98}, "lowest_mixture_of_other_formulas": [{"formula": "Mg3(AsO4)2", "space_group": "I-4", "share_of_atoms": 0.667, "formation_energy_eV_per_atom": -2.233, "structure_is_from": "the Materials Project"}, {"formula": "Ba3(AsO4)2", "space_group": "R-3m", "share_of_atoms": 0.333, "formation_energy_eV_per_atom": -2.524, "structure_is_from": "the Materials Project"}], "energy_above_that_mixture_meV_per_atom": -21}, "structure": {"cell": {"a": 5.004, "c": 23.409}, "sites": [["Ba", "3a", 0, 0, 0], ["Mg", "6c", 0, 0, 0.1702], ["As", "6c", 0, 0, 0.4262], ["O", "6c", 0, 0, 0.3553], ["O", "18f", 0.0047, 0.3499, 0.2171]], "relaxed_in": "r²SCAN", "before_relaxation": {"source": "a calculated one, made by putting other elements into a structure from the Materials Project or the Crystallography Open Database and relaxing it with the learned potential PET-OMat", "space_group": "R-3", "cell": {"a": 5.059, "c": 24.268}, "sites": [["Ba", "3a", 0, 0, 0], ["Mg", "6c", 0, 0, 0.17], ["As", "6c", 0, 0, 0.4279], ["O", "6c", 0, 0, 0.358], ["O", "18f", 0.002, 0.3466, 0.2162]]}}, "notes_on_the_results": {"notes": ["Through its 12 O, Ba shares faces with 2 Mg, edges with 6 Ba and 6 As, and corners with 6 Mg. Through its 6 O, Mg shares a face with 1 Ba, edges with 3 Mg, and corners with 3 Ba and 6 As. Through its 4 O, As shares edges with 3 Ba, and corners with 6 Mg.", "The relaxed crystal is itself among the listed phases, one from OQMD.", "No moments survive from a start with parallel spins.", "The band gap is direct, at Γ."]}, "run_times": {"relaxation_and_ground_state": ["The learned potential PET-MAD, first guess at the structure, which DFT may not use (13 atoms): 12 s on 4 vCPUs (Intel Xeon).", "r²SCAN single point, 2 runs (13 atoms): 9 s (64 k-points, spin-polarised) and 15 s (256 k-points) on 4 vCPUs (AMD EPYC).", "r²SCAN relaxation (13 atoms, 64 k-points, 6 steps): 12 s on 4 vCPUs (AMD EPYC).", "r²SCAN single point with band energies, 2 runs (13 atoms, 64 k-points): 7 s (bands at 3 k-points) and 16 s (bands at 68 k-points) on 4 vCPUs (AMD EPYC).", "Together these used 4.7 vCPU-minutes."]}}